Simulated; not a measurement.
{"material": "amorphous Si₈₆P₁₄ oxide", "family": "silicate glasses and oxynitrides", "design": {"base": "Si", "second": "P", "second_percent": 14, "third": null, "third_percent": 0, "fourth": null, "fourth_percent": 0, "nitrogen": 0}, "nominal_atomic_percent": {"O": 67.43, "P": 4.56, "Si": 28.01}, "method": "One cell of this glass, which learned potentials quenched from the melt and DFT then relaxed. One cell's values scatter about the glass's. Springs kept the hot anions from pairing. So fast a quench leaves more disorder than a real glass has, and the composition may really crystallise or unmix. VASP then calculated the cells in r²SCAN+rVV10 at one k-point, without spin. A cell counts as relaxed if no force is over 0.15 eV/Å. A learned potential proposes how the ions follow a strain or a field, and directions in which it slides are pinned. That can leave one cell's modulus a fifth too high. The moduli are Voigt's averages, an upper bound. Neighbours are counted within 1.32 times the cation's usual distance to its three nearest anions, and their means are over the cations. The mean bond length averages each kind of bond's median. The formation energy is from the elements' crystals and molecules, whose runs had their own cutoff and k-meshes, with no correction. The electrons' responses are plain r²SCAN's. The spectrum is of independent electrons on a finer mesh, with the empty bands raised by HSE06's shift. Tauc's line is fitted where α is 30,000 to 200,000 per cm, and no gap is given where it ends well below the cells' lowest transitions. The index is at 633 nm, from ε∞ in a finite field, with that spectrum's dispersion.", "check_against_measurements": {"summary": "Against measurements on dense films and bulk glasses of oxides and oxynitrides, this method's mean error, and its root-mean-square error in a change, were: density 1% low and 5% (45 cases); Young's modulus 18% low and 21% (29 cases); index 1% high and 3% (34 cases); dielectric constant κ 3% low and 37% (76 cases); Tauc gap 13% low and 23% (31 cases, and 1 with no value). Over amorphous materials of all sorts, they were 1% high and 2% for 50 bond lengths, and 1% high and 13% for 53 coordination numbers. No formation energy or thermal conductivity was compared.", "properties": {"density": {"bar": "met", "least_change_taken_as_resolved": "12%"}, "Young's modulus": {"bar": "missed, with an error in a change of 21% (23% among films), against a bar of 11% and 64% for predicting no change", "least_change_taken_as_resolved": "26%"}, "refractive index": {"bar": "missed, with an error in a change of 4.1% among films, against a bar of 3.5% and 19% for predicting no change", "least_change_taken_as_resolved": "7%"}, "dielectric constant κ": {"bar": "missed, with an error in a change of 37% (45% among films), against a bar of 15% and 90% for predicting no change", "least_change_taken_as_resolved": "45%"}, "Tauc gap": {"bar": "missed, with an error in a change of 23%, against a bar of 9% and 39% for predicting no change", "least_change_taken_as_resolved": "26%"}, "mean bond length": {"bar": "missed, with an error in a change of 2.7% among films, against a bar of 2% and 22% for predicting no change", "least_change_taken_as_resolved": "4%"}, "mean coordination number": {"bar": "missed, with an error in a change of 13% (15% among films), against a bar of 10% and 69% for predicting no change", "least_change_taken_as_resolved": "17%"}}}, "atoms_in_the_cell": {"O": 66, "P": 4, "Si": 28}, "density_g_per_cm3": 2.096, "youngs_modulus_gpa": 51.274, "mean_coordination": 4.0, "mean_bond_length_angstrom": 1.613, "formation_energy_ev_per_atom": -2.81, "static_dielectric_constant": 3.639, "refractive_index": 1.44, "tauc_gap_ev": 7.59, "bulk_modulus_gpa": 30.084, "shear_modulus_gpa": 21.084, "electronic_dielectric_constant": 2.052, "hse06_gap_between_levels_at_gamma_ev": 4.578, "failures": [], "structure_from_the_learned_potential": {"cubic_cell_side_angstrom": 11.626, "positions_angstrom": {"O": [[2.753, 0.161, 5.708], [9.974, 3.83, 9.588], [2.792, 9.83, 3.88], [8.217, 1.874, 11.496], [2.386, 2.229, 3.091], [4.65, 0.952, 3.246], [3.873, 11.481, 8.137], [4.88, 5.624, 0.854], [4.493, 3.248, 2.012], [4.055, 7.587, 3.579], [9.02, 7.048, 5.952], [5.788, 5.597, 3.266], [10.129, 8.516, 4.297], [6.458, 7.582, 1.831], [10.994, 3.142, 0.308], [10.826, 9.621, 7.651], [5.177, 10.026, 2.833], [9.231, 6.56, 2.521], [6.44, 11.317, 4.677], [2.879, 4.127, 9.277], [9.115, 1.698, 2.284], [10.819, 0.28, 6.254], [10.774, 6.041, 4.427], [11.515, 5.299, 2.145], [10.018, 7.305, 8.414], [9.902, 5.535, 11.556], [6.347, 0.745, 8.089], [8.236, 7.519, 11.585], [2.693, 4.308, 0.321], [9.429, 1.995, 4.779], [1.024, 0.075, 3.626], [1.218, 11.409, 7.828], [6.883, 0.361, 2.031], [7.837, 2.863, 8.43], [0.847, 10.018, 5.631], [7.416, 7.578, 7.951], [8.462, 9.293, 2.255], [8.902, 11.325, 0.348], [6.738, 9.812, 7.047], [4.369, 3.843, 7.161], [4.248, 5.463, 5.319], [0.624, 4.873, 10.423], [4.52, 2.116, 9.297], [11.447, 7.519, 6.243], [5.498, 11.331, 10.277], [11.468, 2.416, 3.256], [2.555, 2.045, 7.563], [5.619, 8.891, 9.212], [8.758, 0.565, 9.233], [9.2, 10.965, 4.362], [8.341, 0.715, 6.65], [0.823, 1.083, 1.219], [7.785, 5.182, 10.106], [3.187, 5.285, 2.835], [1.109, 7.885, 8.629], [8.575, 5.178, 7.684], [7.715, 9.781, 9.353], [1.488, 2.37, 10.634], [10.853, 0.908, 10.693], [4.964, 9.236, 5.316], [6.695, 9.556, 0.22], [9.514, 4.187, 3.281], [7.564, 8.973, 4.715], [4.219, 3.044, 4.77], [6.393, 4.037, 5.68], [7.423, 5.224, 1.037]], "P": [[10.267, 5.555, 2.862], [6.898, 8.961, 8.308], [4.941, 4.08, 5.725], [10.372, 7.28, 5.205]], "Si": [[6.2, 5.983, 1.75], [9.438, 0.555, 5.474], [2.591, 0.446, 7.309], [10.794, 4.385, 10.904], [1.019, 1.451, 2.786], [1.935, 3.951, 10.576], [3.569, 3.042, 8.329], [5.82, 11.503, 3.154], [9.886, 2.62, 3.365], [6.431, 9.868, 5.416], [8.344, 5.877, 11.499], [0.251, 1.837, 11.54], [9.243, 0.774, 10.744], [3.959, 2.399, 3.283], [8.518, 4.22, 8.996], [1.862, 10.848, 4.699], [11.413, 8.076, 7.9], [7.864, 1.281, 8.08], [5.029, 0.616, 8.976], [6.34, 9.965, 10.369], [4.23, 9.146, 3.856], [8.192, 0.92, 1.244], [8.848, 9.453, 3.835], [4.295, 6.01, 3.775], [8.817, 6.733, 7.545], [3.761, 4.611, 1.455], [7.588, 8.474, 1.119], [0.084, 10.721, 6.892]]}}, "structure_relaxed_by_dft": {"cubic_cell_side_angstrom": 11.591, "positions_angstrom": {"O": [[2.757, 0.119, 5.702], [9.931, 3.821, 9.545], [2.773, 9.758, 3.873], [8.171, 1.865, 11.446], [2.378, 2.283, 3.116], [4.587, 0.902, 3.201], [3.838, 11.427, 8.149], [4.885, 5.602, 0.848], [4.498, 3.207, 1.97], [4.061, 7.527, 3.585], [8.988, 7.028, 5.931], [5.783, 5.525, 3.264], [10.103, 8.5, 4.297], [6.458, 7.54, 1.867], [10.973, 3.164, 0.292], [10.736, 9.593, 7.588], [5.174, 9.96, 2.837], [9.222, 6.57, 2.493], [6.4, 11.296, 4.679], [2.883, 4.143, 9.207], [9.098, 1.69, 2.255], [10.77, 0.323, 6.24], [10.733, 6.032, 4.403], [11.496, 5.304, 2.13], [9.992, 7.27, 8.389], [9.882, 5.557, 11.486], [6.305, 0.717, 8.085], [8.189, 7.51, 11.545], [2.692, 4.29, 0.298], [9.367, 2.025, 4.758], [1.059, 0.089, 3.596], [1.189, 11.369, 7.805], [6.859, 0.359, 2.035], [7.773, 2.85, 8.416], [0.798, 10.004, 5.591], [7.406, 7.569, 7.952], [8.437, 9.281, 2.261], [8.869, 11.28, 0.335], [6.711, 9.781, 7.056], [4.417, 3.766, 7.13], [4.259, 5.398, 5.316], [0.629, 4.884, 10.354], [4.489, 2.107, 9.301], [11.413, 7.485, 6.23], [5.466, 11.3, 10.288], [11.424, 2.411, 3.256], [2.548, 2.029, 7.533], [5.596, 8.848, 9.214], [8.74, 0.559, 9.183], [9.176, 10.957, 4.343], [8.278, 0.714, 6.615], [0.856, 1.131, 1.208], [7.743, 5.173, 10.071], [3.191, 5.226, 2.826], [1.114, 7.931, 8.6], [8.536, 5.157, 7.649], [7.682, 9.761, 9.361], [1.483, 2.382, 10.554], [10.82, 0.917, 10.666], [4.941, 9.197, 5.323], [6.648, 9.529, 0.261], [9.483, 4.197, 3.23], [7.551, 8.963, 4.729], [4.311, 2.999, 4.736], [6.442, 4.032, 5.684], [7.429, 5.196, 1.04]], "P": [[10.246, 5.557, 2.838], [6.873, 8.94, 8.315], [4.992, 4.037, 5.71], [10.34, 7.263, 5.194]], "Si": [[6.202, 5.946, 1.758], [9.391, 0.583, 5.454], [2.574, 0.424, 7.297], [10.764, 4.397, 10.843], [1.033, 1.478, 2.782], [1.942, 3.962, 10.506], [3.57, 3.023, 8.295], [5.789, 11.45, 3.146], [9.843, 2.627, 3.34], [6.402, 9.847, 5.428], [8.317, 5.873, 11.454], [0.26, 1.853, 11.488], [9.211, 0.767, 10.698], [3.965, 2.379, 3.259], [8.466, 4.203, 8.961], [1.856, 10.799, 4.677], [11.373, 8.07, 7.883], [7.815, 1.271, 8.051], [4.992, 0.603, 8.984], [6.298, 9.929, 10.374], [4.219, 9.087, 3.857], [8.157, 0.91, 1.231], [8.824, 9.443, 3.835], [4.292, 5.954, 3.776], [8.783, 6.712, 7.524], [3.765, 4.58, 1.431], [7.561, 8.452, 1.137], [0.048, 10.702, 6.863]]}}, "run_times": ["melt and quench on the learned potential PET-MAD-S 1.6 (with VASP's single points, to correct its pressure), 5 runs (98 atoms): 4,792 to 5,296 s each on 4 vCPUs (AMD EPYC).", "r²SCAN+rVV10 relaxation in VASP, 6 runs (98 to 102 atoms): 264 to 710 s each on 16 vCPUs (AMD EPYC, Intel Xeon).", "r²SCAN response to a field in VASP, 4 runs (98 to 102 atoms): 665 to 1,193 s each on 16 vCPUs (AMD EPYC, Intel Xeon).", "r²SCAN response to a field in VASP (again, by damped steps, as the Born charges had missed their sum rule), 3 runs (98 to 102 atoms): 1,338 to 2,872 s each on 16 vCPUs (AMD EPYC, Intel Xeon).", "r²SCAN+rVV10 force constants in VASP, 4 runs (98 to 102 atoms): 394 to 978 s each on 16 vCPUs (AMD EPYC).", "r²SCAN+rVV10 elastic constants in VASP, 6 runs (98 to 102 atoms): 722 to 1,284 s each on 16 vCPUs (AMD EPYC, Intel Xeon).", "HSE06 levels in VASP, 4 runs (98 to 102 atoms): 132 to 171 s each on 16 vCPUs (AMD EPYC, Intel Xeon).", "r²SCAN optical spectrum in VASP, 4 runs (98 to 102 atoms): 427 to 1,085 s each on 16 vCPUs (AMD EPYC, Intel Xeon).", "melt and quench on the learned potential PET-MAD-S 1.6 (102 atoms): 7,778 s on 4 vCPUs (AMD EPYC)."]}